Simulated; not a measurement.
{"step": "Rh(Me-amd)* + O* → Rh(CH3NC(CH3)NCH2)* + OH*", "abbreviations": {"Me-amd": "N,N'-dimethylacetamidinate, C4H9N2"}, "face": "Rh(111)", "about": "Part of a network of reactions for the thermal atomic layer deposition of Rh on itself. The slab was cut from the crystal at rev-vdW-DF2's lattice (a = 3.811 Å), and is 6.6 Å thick, with its lowest 50% of atoms held. In rev-vdW-DF2's tests of this slab with Cl, CO and an adatom, a finer k-mesh than the energies' moved an energy of adsorption by up to 0.01 eV (0.6%), a wider cell (where the site was the same) by 0.04 eV (2.1%), and more held layers by 0.06 eV (3.0%), where the percentages are of those energies' mean size. The clean slab has no moment in rev-vdW-DF2, but r²SCAN+rVV10 has a magnetic state that is 3 meV an atom lower, which isn't used.", "method": "Plane-wave PAW DFT in our DFT code. rev-vdW-DF2 made the structures and vibrations, from starts that learned potentials proposed, and r²SCAN+rVV10, optB88-vdW and RPBE are single points on those structures. optB88-vdW is close kin to rev-vdW-DF2, so their agreement shows little, and RPBE has no dispersion, so it binds large fragments too weakly. A star marks what is adsorbed. Each fragment is alone in its cell on a clean face, where a film that grows is crowded and rough. Energies are electronic, with no zero-point energy unless they say so. The slab is Rh64, with its lowest 32 atoms held, in a cell of 1.01 nm² by 25 Å, with a dipole correction. Its k-mesh is 2×2 shifted for structures and 3×3 shifted for energies, which are extrapolated from a Gaussian smearing of 0.2 eV. Each energy had a search for lower electronic states. rev-vdW-DF2's also tested for a magnet, and the other methods have spin only where it found one. Wavenumbers are with the slab held still, so by the reduced mass the stretch of a bond to one of its atoms is too low, by up to about half where that atom is much the lighter. Reactants and products are each at their lowest found, and apart, from runs that aren't among those timed here. Atoms count as bonded within 1.22 times the sum of their covalent radii plus 0.1 Å, and hollows of different stacking aren't told apart.", "search": "The learned potential PET-MAD began 18 scans and 40 guesses with the bonds half made, and refined the lowest, which it also tried at 24 other places. Another learned potential climbed from 32 copies of the lowest tops. DFT tried 4 of the lowest paths, and a lower one may exist. Moves between sites and conformers are taken to be faster than the step. One calculator jumped between all these structures, which is the likely cause of any warning on its trajectory's energy.", "known_errors": ["Against 15 barriers of small molecules on Ru, Rh, Ir and NiAl, derived from measurements (three are those of functionals that match molecular beams, one of them RPBE), the mean absolute error was 0.41 eV (46% of the mean size) in rev-vdW-DF2, 0.50 (55%) in r²SCAN+rVV10, 0.35 (39%) in optB88-vdW and 0.16 (18%) in RPBE. On average rev-vdW-DF2 put the 7 from the gas 0.56 eV (77%) too low, the 5 splittings on the surface 0.29 eV (31%) too low and the 3 recombinations 0.28 eV (22%) too high. In rev-vdW-DF2, 29 differences between them of over 0.2 eV (0.87 on average) were 58% off, and 86% had the right sign. So rev-vdW-DF2 missed our pass mark (0.2 eV and 25%, with differences under 50% off and 85% right in sign). RPBE met it. Trends between faces are barely tested. No measured case had a halogen, a precursor or a large ligand, or was on Mo or a silicide.", "In all 26 whole reactions that were checked against tabulated enthalpies (of metal halides, carbonyls and RuO₄), all four methods put the way from the gaseous precursor to the film too far uphill, by a mean 1.6 to 1.9 eV a molecule (47% to 57% of the mean size). Their spread doesn't show this error, and how it's shared among the steps is unknown.", "A random 162 steps were searched again on PET-MAD alone, about three times as hard and from another seed. In rev-vdW-DF2 its top was over 0.1 eV lower (about 14% of a typical barrier) in 24, and that much higher in 11. Only 10 of the lower ones were converged saddles that lead to the products, and those were at most 0.5 eV lower.", "As a test of the program alone, VASP made r²SCAN+rVV10 single points on the same structures for 1099 steps of smaller fragments without spin. Its barriers differed from our DFT code's by a mean 0.004 eV (0.6% of their mean size), and by at most 0.03."], "outcome": "The top is a saddle that was converged on DFT's forces, with a negative curvature along its mode. DFT relaxations from its two sides gave the structures before and after it. Those could stop at 0.05 eV/Å, so either may be a shelf and no true minimum.", "top_above_the_reactants_eV": {"rev-vdW-DF2": 1.03, "r²SCAN+rVV10": 1.06, "optB88-vdW": 1.18, "RPBE": 1.45, "range": "0.42 eV, 36% of their mean size (0.15 eV without RPBE)"}, "reaction_energy_eV": {"rev-vdW-DF2": -0.08, "r²SCAN+rVV10": -0.17, "optB88-vdW": 0.06, "RPBE": 0.25, "range": "0.42 eV, 300% of their mean size (0.23 eV without RPBE)", "signs": "differ"}, "rates": {"about": "By transition-state theory, at kT/h over the highest in free energy of the top and the two sides, with no tunnelling, diffusion or count of equivalent paths. Where two fragments meet, a constant is per site, and is to be multiplied by both coverages. The adsorbate's atoms vibrate harmonically on a rigid slab, with imaginary modes and those under 50 cm⁻¹ raised to that, which understates the entropy of what is loosely bound.", "°C": [200, 300, 400], "forward": {"rev-vdW-DF2_zero_point_change_to_the_top_eV": -0.17, "rev-vdW-DF2_prefactor_over_the_top_at_300_°C_per_s": "4.5e+11", "log10_rate_constant_per_s": {"rev-vdW-DF2": [2.5, 4.1, 5.3], "r²SCAN+rVV10": [2.2, 3.8, 5.0], "optB88-vdW": [0.9, 2.8, 4.2], "RPBE": [-1.9, 0.5, 2.2], "range": [4.4, 3.6, 3.1], "range_without_RPBE": [1.6, 1.3, 1.1]}}, "backward": {"rev-vdW-DF2_zero_point_change_to_the_top_eV": -0.11, "rev-vdW-DF2_prefactor_over_the_top_at_300_°C_per_s": "1.4e+12", "log10_rate_constant_per_s": {"rev-vdW-DF2": [1.5, 3.3, 4.6], "r²SCAN+rVV10": [0.2, 2.3, 3.7], "optB88-vdW": [1.4, 3.2, 4.5], "RPBE": [0.5, 2.5, 3.9], "range": [1.3, 1.0, 0.9], "range_without_RPBE": [1.3, 1.0, 0.9]}}}, "in_rev-vdW-DF2": {"apart": {"Rh(Me-amd)*": "Rh to 4 Rh; N to 1 Rh (×2)", "O*": "O to 3 Rh", "Rh(CH3NC(CH3)NCH2)*": "Rh to 3 Rh; C to 1 Rh; N to 2 Rh; N to 1 Rh", "OH*": "O to 3 Rh"}, "along_the_path": {"before": {"eV_against_the_top_on_the_structures_mesh": -0.91, "parting_C13–H14_Å": 1.1, "forming_H14–O17_Å": 2.27, "bonded": "Rh to 3 Rh; N to 1 Rh (×2); C to 1 Rh; O to 3 Rh"}, "top": {"eV_against_the_top_on_the_structures_mesh": 0.0, "parting_C13–H14_Å": 1.51, "forming_H14–O17_Å": 1.12, "bonded": "Rh to 3 Rh; N to 1 Rh (×2); C to 1 Rh; O to 3 Rh"}, "after": {"eV_against_the_top_on_the_structures_mesh": -0.23, "parting_C13–H14_Å": 3.2, "forming_H14–O17_Å": 0.97, "bonded": "Rh to 3 Rh; N to 1 Rh (×2); C to 1 Rh; O to 3 Rh"}}, "at_the_top": {"bonds_to_the_slab_Å": {"Rh1–Rh(s)": [2.49, 2.67, 2.73], "N6–Rh(s)": [2.05], "C7–Rh(s)": [2.11], "N12–Rh(s)": [2.08], "O17–Rh(s)": [2.08, 2.1, 2.22]}, "own_bonds_Å": {"Rh1–N6": 2.03, "C2–N6": 1.47, "N6–C7": 1.47, "C7–C8": 1.51, "Rh1–N12": 2.02, "C7–N12": 1.49, "N12–C13": 1.38}, "bader_charge_e": -0.67, "bader_charges_e": {"Rh1": 0.33, "C2": 0.31, "N6": -0.87, "C7": 0.48, "C8": 0.02, "N12": -0.95, "C13": 0.25, "O17": -0.93}, "work_function_eV": {"clean": 5.43, "with_it": 4.05}, "d_band_centre_of_the_bonded_atoms_when_clean_eV": -1.77, "largest_move_of_a_slab_atom_Å": 0.14, "wavenumbers_cm-1": "851i 74 101 107 144 158 184 222 241 262 266 274 308 328 345 373 414 455 524 535 559 579 639 711 795 972 1005 1024 1061 1070 1093 1115 1147 1189 1212 1342 1372 1378 1403 1408 1418 1426 1431 2876 2893 2953 2985 2997 3026 3031 3089", "structure_Å": "Rh1 0.00 0.00 2.11; C2 -2.18 2.01 2.97; H3 -2.94 1.24 2.82; H4 -1.84 2.02 4.02; H5 -2.63 2.99 2.72; N6 -1.06 1.73 2.07; C7 0.10 2.64 2.09; C8 0.16 3.70 3.15; H9 0.12 3.28 4.17; H10 -0.68 4.40 3.03; H11 1.09 4.28 3.04; N12 1.20 1.63 2.09; C13 2.21 1.64 3.02; H14 3.33 2.34 2.30; H15 2.77 0.70 3.07; H16 2.02 2.17 3.97; O17 3.99 2.66 1.45; Rh(s) 0.06 -1.29 -0.02; Rh(s) -1.36 1.17 0.12; Rh(s) 1.44 1.12 0.08; Rh(s) 0.06 3.46 0.14; Rh(s) 5.48 3.48 0.03; Rh(s) 4.13 1.11 0.03; Rh(s) 2.76 3.50 0.01"}}, "run_times": ["a search for a fragment's poses with the learned potential PET-MAD (80 atoms): 694 s on 16 vCPUs (AMD EPYC).", "a search for a step's saddles with the learned potential PET-MAD (81 atoms): 2,445 s on 16 vCPUs (Intel Xeon).", "rev-vdW-DF2 search for a saddle and its ends in our DFT code, with the learned potential PET-MAD choosing the steps, 2 runs (81 atoms): 424 to 942 s each on 16 vCPUs (AMD EPYC).", "rev-vdW-DF2 relaxation of a slab in our DFT code (64 atoms): 27 s on 16 vCPUs (AMD EPYC).", "rev-vdW-DF2 single point on a slab in our DFT code, with a search for lower electronic states, 3 runs (64 to 81 atoms): 18 to 322 s each on 16 vCPUs (AMD EPYC).", "r²SCAN+rVV10 single point on a slab in our DFT code, with a search for lower electronic states, 2 runs (64 to 81 atoms): 101 to 143 s each on 16 vCPUs (AMD EPYC).", "optB88-vdW single point on a slab in our DFT code, with a search for lower electronic states, 2 runs (64 to 81 atoms): 40 to 52 s each on 16 vCPUs (AMD EPYC).", "RPBE single point on a slab in our DFT code, with a search for lower electronic states, 2 runs (64 to 81 atoms): 29 to 51 s each on 16 vCPUs (AMD EPYC).", "searches for saddles and their ends with a learned potential, and not DFT (81 atoms): 6 s on one shared H100.", "rev-vdW-DF2 force constants of an adsorbate by finite differences in our DFT code, 3 runs (81 atoms): 439 to 1,352 s each on 16 vCPUs (AMD EPYC, Intel Xeon)."]}